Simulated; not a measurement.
{"formula": "Pb2Cu(OH)2Br3", "space_group": "I4_1/acd", "property": "electric field gradients and quadrupole couplings", "method": {"name": "r²SCAN+rVV10", "program": "dft", "known_error": "In our tests on 74 crystals, 83 quadrupole couplings of various elements lay typically 10% from the measured ones, and within 25% four times in five, though small ones can be far off."}, "notes": ["The gradients are for atoms at rest. Vzz is the tensor's principal value of largest size. A coupling is the size of eQVzz/h, for the isotope's tabulated quadrupole moment Q (Stone, IAEA, INDC(NDS)-0833, 2021). A site's number counts its element's sites in the structure's order.", "Spin–orbit coupling is left out, which can move the gradients at and beside Pb. In our tests it moved some heavy elements' by next to nothing, and Bi's in Bi₂Se₃ by over half.", "We haven't compared a gradient at Pb with measurement, so the known error doesn't cover it.", "Our tests had no ²H. Where water or a CH₃, NH₃ or NH₄ group turns, a measured coupling is an average, and can be far smaller.", "The remaining notes are on the crystal's structure and ground state.", "r²SCAN binds monovalent Cu in halides too weakly against divalent Cu and the metal, by 0.3 to 0.5 eV for each Cu atom in our tests against measurement. So it makes the real CuCl, CuBr and CuI unstable, and halides with less Cu too stable.", "r²SCAN+rVV10 puts Cu's and Ag's filled d levels too high, so such a compound's gap is typically 1 to 2 eV too narrow, and can close.", "With spin–orbit coupling a gap in r²SCAN+rVV10 is usually too narrow, so it needn't be nearer the real one than the gap without."], "caution": "The crystal's structure or ground state is in some doubt; see the notes after the results.", "values": {"sites": {"Pb": {"Vzz_1e21_V_per_m2": -25.3, "asymmetry": 0.11}, "Cu": {"Vzz_1e21_V_per_m2": -1.74, "asymmetry": 0.49, "Vzz_axis": "at 38° to its shortest bond (to Br)", "isotope": "63Cu", "quadrupole_coupling_size_MHz": 9.24, "highest_NQR_line_MHz": 4.8}, "O": {"Vzz_1e21_V_per_m2": 9.91, "asymmetry": 0.08, "isotope": "17O", "quadrupole_coupling_size_MHz": 6.13, "highest_NQR_line_MHz": 1.84}, "H": {"Vzz_1e21_V_per_m2": 4.06, "asymmetry": 0.0, "isotope": "2H", "quadrupole_coupling_size_MHz": 0.281, "highest_NQR_line_MHz": 0.211}, "Br1": {"Vzz_1e21_V_per_m2": 21.1, "asymmetry": 0.31, "isotope": "79Br", "quadrupole_coupling_size_MHz": 157, "highest_NQR_line_MHz": 79.9}, "Br2": {"Vzz_1e21_V_per_m2": 10.2, "asymmetry": 0.24, "isotope": "79Br", "quadrupole_coupling_size_MHz": 76.1, "highest_NQR_line_MHz": 38.4}}}, "structure": {"origin_choice": 2, "cell": {"a": 14.135, "c": 15.741}, "sites": [["Pb", "32g", 0.0966, 0.1517, 0.4578], ["Cu", "16f", 0.3352, 0.5852, 0.125], ["O", "32g", 0.0688, 0.182, 0.9418], ["H", "32g", 0.1079, 0.14, 0.2742], ["Br", "16e", 0.2254, 0, 0.25], ["Br", "32g", 0.0025, 0.047, 0.6228]], "relaxed_in": "r²SCAN+rVV10", "starting_structure": "a measured one from the Crystallography Open Database"}, "ground_state": {"method": "r²SCAN+rVV10", "program": "dft", "energy_above_hull_meV_per_atom": 3, "magnetic_order": "none"}, "notes_on_the_results": {"notes": ["By Löwdin's projections, Cu's d orbitals hold 9.88 electrons, and dxy + dx²−y² − (dxz + dyz)/2 − dz² is 0.00, with z along the axis of Vzz. These counts move charge from anions to cations, so they compare only between sites with like neighbours, and to about 0.03 electron. A positive imbalance makes Vzz more positive, but uneven p orbitals, which aren't counted, often outweigh it.", "The remaining notes are on the crystal's structure and ground state.", "The ground state's band edges weren't searched for again with spin–orbit coupling, so its gap with that may be too wide."]}, "run_times": {"this_property": ["r²SCAN+rVV10 single point with electric field gradients (80 atoms, 3×3×3 k-mesh): 52 s on 16 vCPUs (Intel Xeon).", "r²SCAN+rVV10 single point (80 atoms, 3×3×3 k-mesh): 51 s on 16 vCPUs (AMD EPYC).", "Together these used 27 vCPU-minutes."]}}